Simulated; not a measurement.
{"formula": "NbSbO4", "space_group": "Pna2_1", "property": "effective masses", "method": {"name": "r²SCAN without spin–orbit coupling or phonons, as the bare bands' conductivity masses, averaged over each edge's carriers at 300 K", "program": "The DFT code and BoltzTraP2 26.3.1"}, "notes": ["A carrier's mass is the harmonic mean over directions.", "The distance to the next band is the least at one k-point, among the states within 0.1 eV of the edge.", "Spin–orbit coupling on its heavy atoms can change the masses markedly.", "Coordinates of k are in the reciprocal axes of the conventional cell.", "The remaining notes are on the crystal's structure and ground state.", "The gap in r²SCAN is typically 20 to 30% too narrow, by our tests."], "caution": "Some of these results are doubtful; see the notes after them.", "structure": {"cell": {"a": 5.567, "b": 4.93, "c": 11.915}, "sites": [["Nb", "4a", 0.1066, 0.014, 0], ["Sb", "4a", 0.0405, 0.4521, 0.253], ["O", "4a", 0.0768, 0.7025, 0.4361], ["O", "4a", 0.138, 0.2188, 0.5373], ["O", "4a", 0.1474, 0.8343, 0.8359], ["O", "4a", 0.1729, 0.1667, 0.1462]], "relaxed_in": "r²SCAN", "starting_structure": "a measured one from the Crystallography Open Database"}, "values": {"electron_mass_mₑ": 4.4, "electron_masses_by_direction_mₑ": {"along b": 3.0, "along c": 5.0, "along a": 7.2}, "electron_density_of_states_mass_mₑ": 8.8, "effective_density_of_conduction_states_at_300_K_per_cm3": 6.6e+20, "conduction_bottom_at": "zone-boundary point k = (0, 0.5, 0.5)", "distance_to_the_next_conduction_band_eV": 0.0, "hole_mass_mₑ": 2.9, "hole_masses_by_direction_mₑ": {"along c": 1.7, "along a": 3.2, "along b": 6.4}, "hole_density_of_states_mass_mₑ": 5.6, "effective_density_of_valence_states_at_300_K_per_cm3": 3.4e+20, "valence_top_at": "Γ", "distance_to_the_next_valence_band_eV": 0.07}, "ground_state": {"method": "r²SCAN", "program": "dft", "energy_above_hull_meV_per_atom": 0, "magnetic_order": "none"}, "notes_on_the_results": {"notes": ["Two bands meet at the conduction bottom."], "on_the_method": {"known_error": "We have no test on bands as narrow as its electrons', whose masses depend strongly on the functional, and whose real carriers often hop as small polarons, while in our tests the holes' masses of nine semiconductors were 13% off HSE06's."}}, "run_times": {"this_property": ["r²SCAN single point with band energies, 6 runs (24 atoms, 24 k-points): from 11 s (bands at 40 k-points) to 72 s (bands at 320 k-points) on 16 vCPUs (AMD EPYC), summing to 4.5 min.", "r²SCAN single point with band energies (24 atoms, 24 k-points, bands at 2 k-points): 16 s on 4 vCPUs (AMD EPYC).", "BoltzTraP2, band interpolation and Boltzmann transport (24 atoms, 6 bands, 636 irreducible k-points): 16 s on 4 vCPUs (AMD EPYC).", "Together these used 74 vCPU-minutes."]}}